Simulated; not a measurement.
{"formula": "Ni2Se2BrCl", "space_group": "Pmm2", "property": "lattice thermal conductivity", "of": {"temperature_K": 300}, "method": {"name": "harmonic phonons by finite displacements in r²SCAN+rVV10", "program": "Our DFT code for the forces and phonopy 4.13 for the interpolation, with our own scripts for the force constants and sums", "known_error": "In our tests of r²SCAN, 11 of 136 crystals with a measured structure had an imaginary mode, and in 7 crystals whose lowest mode was at 20i to 73i cm⁻¹, VASP's lay within 9 cm⁻¹ of it."}, "notes": ["Its magnetic state has less symmetry than its space group, as has any distortion that comes with it, which can split modes, and where it makes two kinds of one named point, the softer is listed.", "The electrons are smeared by 0.15 eV, which weakens any anomaly that comes from the Fermi surface.", "The k-points can move a metal's low modes far: in our tests a denser mesh raised one by half in one metal, and made a large imaginary one real in another.", "The spectrum is that of this magnetic state, and weak moments that the real metal lacks could hide an instability.", "Wavevectors q are in the reciprocal axes of the conventional cell.", "The remaining notes are on the crystal's structure and ground state.", "Without a U, r²SCAN+rVV10 can turn an insulating oxide or halide with moments into a metal.", "r²SCAN+rVV10 can give a metal moments that are too large, or that the real one lacks, and can choose the wrong order."], "caution": "Some of these results are doubtful; see the notes after them.", "structure": {"cell": {"a": 3.371, "b": 5.071, "c": 7.061}, "sites": [["Ni", "1a", 0, 0, 0], ["Ni", "1d", 0.5, 0.5, 0.2609], ["Se", "1b", 0, 0.5, 0.0317], ["Se", "1c", 0.5, 0, 0.2296], ["Br", "1b", 0, 0.5, 0.5002], ["Cl", "1c", 0.5, 0, 0.7835]], "relaxed_in": "r²SCAN+rVV10", "starting_structure": "a calculated one, made by putting other elements into a structure from the Materials Project or the Crystallography Open Database and relaxing it with the learned potential PET-OMat"}, "values": {"conductivity_W_per_m_K": null}, "ground_state": {"method": "r²SCAN+rVV10", "program": "our DFT code", "energy_above_hull_meV_per_atom": 109, "magnetic_order": "antiferromagnetic"}, "notes_on_the_results": {"notes": ["No conductivity was calculated, since the Boltzmann equation needs every phonon to be real.", "The imaginary modes weren't calculated again with more k-points, although too few can make one where the bands are steep.", "There are imaginary modes at 4 of the 8 wavevectors that were calculated. The lowest calculated mode is 171i cm⁻¹ at q = (1/2, 0, 1/2). It has 75% of its kinetic energy on Se and 21% on Cl, and moves the atoms mostly along a. Se moves furthest. So in r²SCAN the crystal would distort at 0 K, but that functional can invent such a mode in a magnetic metal. In our test it gave a stable ferromagnet (hcp Co) a mode of about 250i cm⁻¹ in two codes, where PBEsol has a real one at 266 cm⁻¹."]}, "run_times": {"this_property": ["Our DFT code, r²SCAN+rVV10 single point, 93 runs (spin-polarised): from 30 s (12 atoms, 384 k-points) to 7.6 min (24 atoms, 192 k-points) on 16 vCPUs, summing to 4.6 h.", "phonopy, phonon spectrum and thermal properties from given force constants (6 atoms): 2 s on 4 vCPUs (AMD EPYC).", "phonopy, phonon density of states from given force constants (6 atoms): 1 s on 4 vCPUs (Intel Xeon).", "Together these used 74 vCPU-hours."]}}